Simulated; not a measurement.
{"formula": "ZrZn2", "space_group": "Fd-3m", "property": "sound speeds, the Debye temperature, and rough estimates of the thermal conductivity", "method": {"name": "Christoffel's equation for sound, starting from the crystal as relaxed in BEEF-vdW", "program": "VASP 6.6.1", "run_in": "BEEF-vdW", "by_quantity": ["Debye temperature, longitudinal speed of sound, transverse speed of sound: BEEF-vdW, from the elastic constants"], "in_general": "The elastic constants, from strained cells in the ground state's own method, give the speeds and the Debye temperature. Cahill's model gives the conductivity of a glass, and Slack's formula a rough one for the crystal, with no scattering calculated and the anharmonicity guessed from Poisson's ratio. In our test on 51 measured crystals, with r²SCAN's elastic constants, Slack's was typically off by a factor of 2.6, either way. The ground state's own program gives the stresses. Our own scripts fit the elastic constants to them, and apply the published formulas."}, "structure": {"origin_choice": 2, "cell": {"a": 7.431}, "sites": [["Zr", "8a", 0.125, 0.125, 0.125], ["Zn", "16d", 0.5, 0.5, 0.5]], "relaxed_in": "BEEF-vdW", "starting_structure": "a measured one from the Crystallography Open Database"}, "values": {"longitudinal_sound_speed_of_a_polycrystal_in_km/s": 5.0, "shear_sound_speed_of_a_polycrystal_in_km/s": 2.89, "Debye_mean_of_the_sound_speeds_in_km/s": 3.21, "highest_sound_speed_in_any_direction_in_km/s": 5.03, "lowest_sound_speed_in_any_direction_in_km/s": 2.83, "acoustic_impedance_of_a_polycrystal_in_MRayl": 36.0, "Debye_temperature_from_the_elastic_constants_in_K": 371, "least_lattice_thermal_conductivity_at_300_K_by_Cahill's_model_in_W/(m_K)": 0.82, "lattice_thermal_conductivity_at_300_K_by_Slack's_formula_in_W/(m_K)": null}, "notes_on_the_results": {"notes": ["Sound, from the elastic constants by VASP's BEEF-vdW: in a polycrystal 5.00 km/s lengthwise and 2.89 in shear, from a bulk modulus of 100 GPa, a shear modulus of 60.0 GPa and a density of 7.19 g/cm³. Its acoustic impedance is 36.0 MRayl.", "The three waves' speeds in km/s are 4.96, 2.93 and 2.93 along a. Over all directions they range from 2.83 to 5.03.", "Debye temperature: 371 K, from a mean speed of 3.21 km/s, which is over the single crystal's directions and weights the slowest waves most.", "Cahill's model gives 0.82 W/(m K) at 300 K for the conductivity that its lattice would have as a glass, which is roughly the least that it could have.", "In BEEF-vdW it is a metal, whose electrons carry and scatter heat, so Slack's estimate is left out."]}, "run_times": {"this_calculation": ["The learned potential PET-OMat, finite-difference Hessian to precondition DFT's relaxation, 3 runs (6 atoms): 1 to 13 s each on 4 vCPUs (AMD EPYC), summing to 24 s.", "VASP, BEEF-vdW relaxation in a fixed cell for the elastic constants, 3 runs (6 atoms, 13×13×13 k-mesh, spin-polarised): from 3.0 min (1 step) to 15 min (3 steps) on 16 vCPUs (AMD EPYC), summing to 29 min.", "Together these used 7.9 vCPU-hours."]}}